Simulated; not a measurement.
{"material": "amorphous SiO₂/largely crystalline HfO₂ with an oxide layer of 75% Ba and 25% Dy", "family": "dipole layers between amorphous silica and largely crystalline hafnia", "design": {"dopant": "Ba", "codopant": "Dy", "share": 25}, "added_cations_1e14_per_cm2": {"Ba": 5.44, "Dy": 1.81}, "method": "Learned potentials made this structure. NEP89 quenched the two films, and PET-MAD relaxed them, and then, with every mass set to 25 u, melted the middle of the stack at 5000 K, held it at 3200 K for 4.5 ps, cooled it to 1400 K in 9 ps and then to 100 K, and relaxed it. r²SCAN in our DFT code at 500 eV (PAW, Γ point, dipole correction) then relaxed it for up to 12 steps, towards 0.12 eV/Å. Atoms tagged 0 stayed where the potentials put them, and those tagged 2 moved as one body. The undoped stacks' and crystalline oxides' values were calculated beforehand in our DFT code, with the same PAW files. A threshold shift is the vacuum step of a blank, which is the same stack with a layer of HfO₂, less this stack's. The learned potential is poor for open 4f shells, so it melted Y in place of Dy, and only the DFT relaxation tells the two apart. There Dy is trivalent, with its 4f electrons held in the core, so their levels are left out of the gap.", "check_against_measurements": "This method missed its check: for six elements, differences between mean shifts were 0.32 V off, where 0.25 was allowed and predicting no change gives 0.44. That supports a large change's direction, and not its size. The other quantities are unchecked. No measured shift was compared for Ba. Measured with Dy alone, in other stacks: about −0.25 V from a 1 nm cap, of which an unknown share reached the interface (Van Elshocht et al., Journal of Vacuum Science and Technology B 27, 209, 2009).", "limits": "There is no silicon channel, gate metal or fixed charge, and the layer was put at the interface by hand. The potentials have no explicit long-range electrostatics. PET-MAD's energies favour large dipoles more than r²SCAN's do, so it probably exaggerates differences between layers. The slab's free faces can set its gap. The melt's height is fixed by an assumed volume for each oxide, which the added thickness mostly repeats.", "note": "This is one small glass. Its step scatters from glass to glass by 0.6 to 1.2 V, depending on the layer, so only the mean of many is a prediction. A state's shares are as our DFT code divides it among the atoms, and another division would give other shares.", "caution": "Some of these results are doubtful; see the notes after them.", "zero_of_the_shifts": "The blank only adds HfO₂ to HfO₂, which should shift nothing, yet its vacuum step lies 0.26 ± 0.05 V from that of the stack with no layer, for an unknown cause. So the zero of these shifts is unsure by about that much, and those from the blank were mostly more negative than the measured ones.", "threshold_shift_of_all_cells_V": {"mean": -1.202, "standard_error": 0.08, "cells": 128, "mean_from_the_stack_with_no_layer": -0.937}, "r2SCAN": {"vacuum_step_hafnia_less_silica_eV": -0.451, "slab_gap_eV": 4.116, "highest_filled_state_shares": {"O": 0.94, "Si": 0.0, "Hf": 0.02, "Ba": 0.02, "Dy": 0.01}, "lowest_empty_state_shares": {"O": 0.65, "Si": 0.1, "Hf": 0.05, "Ba": 0.16, "Dy": 0.04}, "threshold_shift_V": -0.937, "largest_force_left_eV_per_angstrom": 0.113, "dopants": {"Ba": {"effective_coordination_number": 5.55, "oxygen_bond_angstrom": 2.685, "share_of_its_oxygens_on_Si": 0.45, "share_of_its_oxygens_on_Hf": 0.62}, "Dy": {"effective_coordination_number": 5.46, "oxygen_bond_angstrom": 2.262, "share_of_its_oxygens_on_Si": 0.75, "share_of_its_oxygens_on_Hf": 0.33}}, "Si_O_Si_bridges": 43, "oxygens_on_one_Si": 10, "O_O_bonds": 0}, "structure_from_the_learned_potentials": {"cell_angstrom": [10.5, 10.5, 30.0], "elements": "O O O Si O O Si Si O O O O O O Si O O Si Si O O O Si O O Si Si Si Si O O O Si Si O O O O O O O O O Si O Si O O O O O O Si Si Si O Si O Si O Si O O Si O Si Si O O O O O O O Hf O O O Hf O O O Hf O O O O Hf Hf Hf O Hf Hf Hf O Hf Hf O Hf O Hf Hf O O O Hf Hf O O O O O Hf O O O Hf O O O Hf Hf O Hf O Hf Hf O O O O O O O O O Hf O O O O O O O O Ba O Ba O O Ba O Ba Ba Ba Dy O O O Dy O", "tags": "00101011101100111000011000001111010101111000110011001100011111110000110021212221121112122211212111211121221221111212221222212111111222112222121211111111111111111", "positions_angstrom": [[1.993, 1.491, 9.087], [4.124, 2.274, 7.69], [2.108, 8.828, 12.38], [9.264, 4.665, 6.166], [8.517, 9.322, 10.569], [5.684, 2.677, 5.659], [4.667, 9.514, 9.735], [0.828, 3.201, 12.452], [8.259, 1.281, 10.256], [8.797, 4.752, 7.72], [7.443, 8.219, 12.704], [0.667, 5.803, 9.97], [2.145, 7.383, 8.15], [10.11, 0.345, 8.842], [5.255, 3.865, 10.391], [10.265, 9.768, 12.706], [3.747, 3.568, 9.797], [0.971, 0.713, 8.08], [4.201, 2.12, 6.084], [4.209, 0.537, 5.722], [8.827, 8.846, 6.176], [2.382, 3.344, 12.464], [8.663, 10.456, 9.417], [0.707, 1.694, 6.797], [6.186, 9.282, 6.155], [2.077, 8.446, 6.918], [9.853, 7.606, 6.485], [4.667, 9.713, 6.543], [5.286, 1.098, 11.808], [2.384, 6.317, 11.786], [8.406, 2.73, 12.514], [6.424, 4.355, 9.322], [0.854, 7.152, 9.115], [9.029, 2.45, 11.026], [7.365, 2.613, 7.79], [5.775, 2.47, 11.103], [4.688, 10.034, 8.132], [3.608, 8.361, 10.265], [6.071, 8.848, 10.238], [0.755, 8.409, 10.217], [4.415, 7.46, 12.783], [10.065, 7.369, 8.112], [2.804, 2.816, 5.511], [7.881, 3.848, 8.707], [4.388, 0.316, 10.688], [4.6, 2.438, 14.52], [1.689, 9.894, 7.522], [1.978, 3.761, 7.788], [0.133, 2.298, 11.264], [5.166, 4.983, 11.529], [3.549, 8.567, 6.242], [7.71, 10.076, 8.179], [3.257, 7.795, 11.768], [0.787, 5.971, 11.585], [2.926, 2.761, 8.657], [8.186, 3.61, 5.493], [1.425, 3.113, 6.403], [6.55, 0.084, 12.144], [9.011, 2.514, 14.073], [8.672, 1.068, 14.671], [7.118, 9.171, 11.449], [5.489, 3.664, 13.975], [4.442, 1.363, 13.202], [0.535, 8.679, 11.837], [9.304, 6.249, 5.749], [7.235, 2.443, 6.167], [7.643, 9.903, 6.568], [7.726, 0.898, 5.877], [8.778, 3.728, 10.063], [0.161, 4.704, 12.333], [0.268, 4.088, 5.832], [0.856, 7.983, 5.934], [8.319, 4.809, 24.455], [9.352, 8.256, 20.958], [1.775, 3.056, 24.079], [6.548, 6.324, 19.646], [8.317, 1.31, 24.45], [0.303, 10.058, 22.693], [9.69, 8.307, 22.98], [7.233, 9.004, 19.419], [7.132, 0.966, 20.419], [0.301, 3.059, 22.692], [5.497, 10.263, 19.977], [1.487, 1.282, 17.2], [9.054, 4.821, 20.706], [3.026, 10.064, 22.496], [0.333, 9.884, 19.554], [1.776, 10.058, 24.081], [1.776, 6.556, 24.074], [7.026, 6.557, 24.082], [1.71, 1.426, 20.178], [3.008, 2.918, 20.299], [4.442, 8.309, 22.977], [0.267, 1.245, 18.74], [3.07, 8.309, 24.447], [8.721, 10.081, 20.322], [8.35, 6.653, 20.236], [7.223, 8.927, 15.964], [7.022, 3.057, 24.079], [8.925, 0.152, 18.194], [8.254, 2.895, 20.35], [2.722, 6.124, 20.366], [0.627, 1.308, 24.507], [3.586, 6.006, 18.56], [3.07, 4.807, 24.445], [9.689, 1.308, 22.98], [3.564, 0.825, 17.318], [5.878, 8.311, 24.507], [5.552, 3.056, 22.689], [3.151, 9.985, 18.805], [1.701, 4.488, 20.292], [3.589, 5.988, 15.181], [3.311, 4.671, 16.644], [3.028, 6.559, 22.491], [4.317, 8.717, 20.847], [5.554, 6.559, 22.693], [4.437, 1.307, 22.979], [0.629, 4.81, 24.505], [5.4, 0.424, 18.141], [8.277, 10.058, 22.496], [7.025, 10.058, 24.079], [9.688, 4.808, 22.98], [8.32, 8.308, 24.453], [5.405, 4.914, 18.973], [0.629, 8.305, 24.506], [2.247, 9.734, 20.493], [8.465, 8.82, 17.462], [5.368, 4.723, 17.034], [9.068, 7.074, 18.344], [4.325, 1.272, 20.854], [4.304, 4.697, 20.809], [8.276, 6.558, 22.497], [0.304, 6.557, 22.685], [5.878, 4.807, 24.504], [9.611, 1.378, 20.866], [1.737, 7.82, 20.169], [4.441, 4.807, 22.975], [5.876, 1.307, 24.506], [3.023, 3.053, 22.492], [3.068, 1.309, 24.455], [3.59, 2.986, 18.354], [8.274, 3.061, 22.495], [3.136, 9.835, 16.054], [5.556, 10.059, 22.686], [0.165, 2.597, 13.836], [9.686, 4.809, 17.1], [8.507, 3.743, 14.948], [4.891, 8.24, 15.188], [9.423, 2.786, 18.66], [4.963, 1.479, 15.761], [7.359, 5.245, 12.896], [10.447, 7.188, 12.261], [1.594, 7.996, 17.463], [7.123, 2.002, 17.019], [1.63, 0.45, 14.377], [3.727, 4.969, 13.259], [6.722, 3.437, 19.254], [3.222, 3.184, 15.071], [9.892, 8.855, 16.025], [8.639, 9.43, 14.289], [1.488, 5.326, 16.928]]}, "structure_after_r2SCAN": {"cell_angstrom": [10.5, 10.5, 30.0], "elements": "O O O Si O O Si Si O O O O O O Si O O Si Si O O O Si O O Si Si Si Si O O O Si Si O O O O O O O O O Si O Si O O O O O O Si Si Si O Si O Si O Si O O Si O Si Si O O O O O O O Hf O O O Hf O O O Hf O O O O Hf Hf Hf O Hf Hf Hf O Hf Hf O Hf O Hf Hf O O O Hf Hf O O O O O Hf O O O Hf O O O Hf Hf O Hf O Hf Hf O O O O O O O O O Hf O O O O O O O O Ba O Ba O O Ba O Ba Ba Ba Dy O O O Dy O", "tags": "00101011101100111000011000001111010101111000110011001100011111110000110021212221121112122211212111211121221221111212221222212111111222112222121211111111111111111", "positions_angstrom": [[1.993, 1.491, 9.087], [4.124, 2.274, 7.69], [2.308, 8.8, 12.296], [9.264, 4.665, 6.166], [8.566, 9.305, 10.535], [5.684, 2.677, 5.659], [4.717, 9.461, 9.695], [0.942, 3.217, 12.361], [8.306, 1.297, 10.218], [8.797, 4.752, 7.72], [7.531, 8.211, 12.663], [0.659, 5.829, 10.004], [2.145, 7.383, 8.15], [10.11, 0.345, 8.842], [5.298, 3.858, 10.302], [10.508, 9.909, 12.51], [3.762, 3.591, 9.765], [0.971, 0.713, 8.08], [4.201, 2.12, 6.084], [4.209, 0.537, 5.722], [8.827, 8.846, 6.176], [2.492, 3.364, 12.363], [8.674, 10.453, 9.407], [0.707, 1.694, 6.797], [6.186, 9.282, 6.155], [2.077, 8.446, 6.918], [9.853, 7.606, 6.485], [4.667, 9.713, 6.543], [5.366, 1.073, 11.673], [2.485, 6.282, 11.739], [8.52, 2.663, 12.474], [6.415, 4.394, 9.21], [0.854, 7.152, 9.115], [9.099, 2.458, 10.973], [7.365, 2.613, 7.79], [5.831, 2.423, 10.914], [4.688, 10.034, 8.132], [3.688, 8.272, 10.161], [6.128, 8.81, 10.188], [0.83, 8.436, 10.158], [4.593, 7.376, 12.631], [10.065, 7.369, 8.112], [2.804, 2.816, 5.511], [7.881, 3.848, 8.707], [4.412, 0.251, 10.641], [4.907, 2.385, 14.348], [1.689, 9.894, 7.522], [1.978, 3.761, 7.788], [0.214, 2.407, 11.128], [5.289, 4.953, 11.454], [3.549, 8.567, 6.242], [7.71, 10.076, 8.179], [3.4, 7.721, 11.679], [0.874, 5.999, 11.61], [2.926, 2.761, 8.657], [8.186, 3.61, 5.493], [1.425, 3.113, 6.403], [6.62, 0.071, 12.034], [9.19, 2.409, 13.979], [8.883, 0.945, 14.548], [7.171, 9.139, 11.402], [5.765, 3.588, 13.738], [4.552, 1.354, 13.059], [0.742, 8.731, 11.763], [9.304, 6.249, 5.749], [7.235, 2.443, 6.167], [7.643, 9.903, 6.568], [7.726, 0.898, 5.877], [8.742, 3.76, 10.078], [0.26, 4.735, 12.375], [0.268, 4.088, 5.832], [0.856, 7.983, 5.934], [9.003, 4.559, 24.129], [10.03, 8.015, 20.636], [2.459, 2.806, 23.753], [7.29, 6.16, 19.338], [9.001, 1.059, 24.124], [0.988, 9.807, 22.367], [10.374, 8.056, 22.654], [7.887, 8.784, 19.096], [7.783, 0.735, 20.09], [0.986, 2.808, 22.365], [6.162, 10.012, 19.654], [2.018, 1.139, 16.902], [9.766, 4.565, 20.39], [3.71, 9.814, 22.169], [0.962, 9.661, 19.252], [2.46, 9.807, 23.755], [2.46, 6.305, 23.748], [7.71, 6.306, 23.756], [2.354, 1.199, 19.847], [3.654, 2.678, 19.994], [5.126, 8.059, 22.651], [0.836, 1.037, 18.458], [3.754, 8.059, 24.121], [9.38, 9.839, 20.014], [9.101, 6.396, 19.927], [7.734, 8.609, 15.766], [7.707, 2.806, 23.753], [9.556, -0.074, 17.894], [8.887, 2.66, 20.061], [3.344, 5.908, 20.084], [1.311, 1.058, 24.181], [4.272, 5.838, 18.308], [3.754, 4.556, 24.119], [10.374, 1.057, 22.653], [4.092, 0.642, 17.065], [6.563, 8.06, 24.181], [6.236, 2.806, 22.363], [3.693, 9.706, 18.451], [2.356, 4.256, 19.982], [4.189, 5.914, 15.083], [3.911, 4.565, 16.523], [3.712, 6.308, 22.165], [4.985, 8.479, 20.507], [6.238, 6.308, 22.366], [5.121, 1.056, 22.653], [1.313, 4.56, 24.179], [5.955, 0.146, 17.819], [8.962, 9.807, 22.17], [7.709, 9.807, 23.753], [10.372, 4.557, 22.654], [9.004, 8.057, 24.127], [6.093, 4.786, 18.742], [1.313, 8.054, 24.18], [2.885, 9.518, 20.181], [9.038, 8.592, 17.197], [6.011, 4.47, 16.821], [9.763, 6.863, 18.013], [4.969, 1.014, 20.515], [4.954, 4.475, 20.501], [8.96, 6.307, 22.171], [0.988, 6.306, 22.359], [6.562, 4.557, 24.178], [10.268, 1.148, 20.538], [2.367, 7.598, 19.894], [5.125, 4.557, 22.649], [6.56, 1.056, 24.18], [3.707, 2.802, 22.166], [3.753, 1.058, 24.129], [4.156, 2.743, 18.037], [8.958, 2.81, 22.169], [3.614, 9.75, 15.724], [6.24, 9.808, 22.36], [0.333, 2.522, 13.718], [10.328, 4.566, 16.816], [8.732, 3.632, 14.881], [5.378, 8.209, 14.915], [9.987, 2.567, 18.344], [5.392, 1.42, 15.53], [7.52, 5.202, 12.892], [10.615, 7.273, 12.288], [2.122, 7.846, 17.16], [7.559, 1.892, 16.854], [1.956, 0.439, 14.267], [3.921, 4.914, 13.165], [7.301, 3.254, 19.088], [3.569, 3.155, 14.927], [10.405, 8.749, 15.687], [9.008, 9.324, 14.098], [2.092, 5.24, 16.79]]}, "notes_on_the_results": {"known_limit": "Where our DFT code holds a lanthanide's 4f shell in the core, it uses pslibrary's PAW files with an added f projector. That projector was set by agreement with VASP, so a repeat in VASP isn't wholly independent. "}, "run_times": ["melt and quench of 2 cells with the learned potential PET-MAD, 64 runs (161 atoms): 2,192 to 5,043 s each on 4 vCPUs (AMD EPYC, Intel Xeon).", "r²SCAN relaxation in our DFT code, 128 runs (161 atoms): 113 to 1,314 s each on 16 vCPUs (AMD EPYC, Intel Xeon).", "HSE06 single point in our DFT code, 4 runs (161 atoms): 537 to 1,134 s each on 16 vCPUs (AMD EPYC, Intel Xeon)."]}